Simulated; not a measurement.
{"film": "amorphous In–Ga oxide (In:Ga = 1:5)", "defect": "one H in an oxygen vacancy", "method": "Plane-wave PAW DFT in VASP 6.6.1, with the potentials In_d, Ga_d_GW, Zn, O and H, at 450 eV, in a periodic amorphous cell of about 72 metal atoms, made self-consistent at the one k-point (¼, ¼, ¼). Each run begins with a rough one in PBEsol, which in a charged cell gives a BRMIX warning, as it starts from neutral atoms. Every run is a single point at a structure that r²SCAN relaxed in our DFT code, in a cell that a learned potential had quenched. A defect's structure is a minimum from a search about one site. It needn't be the lowest there, nor its charge the stable one. The cell has one defect for about 100 O, and a uniform background cancels any charge. Its O are matched to the perfect film's by the least movement, which also names any vacant site, and a distance from the defect is from the nearest of that site and its H. r²SCAN and LAK are meta-GGAs, and HSE06 is a screened hybrid. A shift is a core electron's binding energy, as XPS sees it, less its element's mean in the perfect cell. An initial-state shift has no hole, and is that of the depth of r²SCAN's 1s level, for the metals too. A shift with the hole comes from the cost in total energy of taking an electron from one atom's O 1s, In 3d, Ga 2p or Zn 2p shell and out of the cell, while the valence electrons relax, without spin, and the atoms and the other core electrons are held. That cost less the 1s level's depth is set against its mean over eight O, or two atoms of that metal, drawn at random from the perfect cell, and the difference is added to the initial-state shift. A defect's cell is aligned with the perfect one on the levels of the half of the atoms that lie furthest from the defect. The atoms described are any hydroxyl's O, the nearest metal to any H on metal and, where electrons are trapped, the nearby metal or pair of metals whose spheres gain most s electrons in r²SCAN. Beside an H, those must also match the metals that hold the electrons in our DFT code. If that leaves no O or no metal, the most changed one is added, which is that within 4 Å whose 1s level the defect moves most, up or down. In, Ga and Zn count as bonded to O within 2.65, 2.35 and 2.5 Å, and to H within 2.45, 2.2 and 2.25, and H to O within 1.3.", "film's_making": "The film is modelled by 8 cubic, periodic and stoichiometric cells of 180 atoms, with no surface and no hydrogen of their own. A learned potential cooled each from a melt, at 10 K/ps from 1,900 to 700 K, at no pressure. r²SCAN relaxed the cells to zero pressure, though a cube keeps a shear stress of about 1 GPa, and aged them: it put a vacancy (neutral, and +2) or a proton at each O, or a hydride beside each metal atom, relaxed, undid that and relaxed again, and kept any form that was over 0.04 eV lower with no O–O or metal–metal bond. A wider search can still find lower ones. A sputtered or ALD film isn't made so, and its structure may differ.", "known_errors": "An initial-state shift can have the wrong sign beside a defect: in our first 450 or so defects, r²SCAN's hole added 0.4 to 1.0 eV at a hydroxyl, and took 0.3 to 1.0 eV from a metal with trapped electrons, 0.2 ± 0.1 from a hydride's metal and 0.1 ± 0.2 from an O beside a vacancy. Beside a charged defect that was alone, with no free carriers, the shifts would be roughly 0.2 eV higher for each positive charge and lower for each negative one, which can be 100% of them, and that isn't added. The few drawn atoms leave the zero of the shifts with a hole unsure by about 0.04 eV, or 8% of a shift of 0.5 eV. In five defects' cells, a cutoff of 600 eV or four k-points moved r²SCAN's shifts by at most 0.01 eV, or 2% of their mean size. Between gases, such shifts were within about 5% of those of PySCF with all electrons, though each metal had only two or three gases. No larger cell was tried, and no second code has repeated a film.", "lab_check": "Against hydroxyls' measured O 1s shifts in eight crystalline hydroxides and oxyhydroxides, r²SCAN's were 14% (0.16 eV) off on average, mostly too small, which passes our bar of 25%. LAK's and HSE06's were 12% off. In amorphous InGaZnO₄, ZnGa₂O₄ and ZnAl₂O₄, seven separations of O 1s from a metal's line, less the same in that metal's own oxide, were 92% (0.23 eV) off in r²SCAN, which misses that bar, though the sources themselves scatter by 0.1 to 0.3 eV. The shifts of metal–metal bonds in GaSe and InSe had the right sign and were 33% too small, but are too few for a test. No shift at a vacancy or a hydride was checked.", "series": "XPS shifts: single H atoms in oxygen vacancies in amorphous In–Ga oxide (In:Ga = 1:5)", "cell": {"name": "cell 6, site 141", "atoms_with_no_defect": "In12 Ga60 O108", "side_Å": 13.13, "film's_density_g/cm³": 5.5}, "charge": "+1", "hydrogen_is": "H on metal", "metals_about_the_vacant_site_in_the_perfect_film": "InGa2", "atoms_within_4_Å_of_the_defect_or_described_below,_by_their_numbers_in_this_cell,_xyz_in_Å": "the vacant site: -0.15 -0.26 0.31; H 179: 0.00 0.00 0.00; Ga 14: 1.45 0.56 0.12; In 2: -1.98 1.04 0.50; O 132: -1.66 0.23 2.34; O 126: 2.16 -0.59 1.49; O 79: -1.34 1.96 -1.35; O 102: -2.60 -0.46 -0.99; O 152: 2.21 1.12 -1.52; O 96: 1.79 2.27 0.76; O 156: 1.63 -2.52 -0.65; Ga 20: 1.73 -2.43 1.29; O 167: -0.88 2.55 1.61; O 118: -1.22 -3.22 -0.67; Ga 49: -2.32 0.74 -2.35; O 80: 0.22 -3.31 1.79; Ga 52: -2.68 -2.28 -1.39; Ga 32: -0.93 1.66 3.34; O 128: -2.56 -2.62 1.95; Ga 12: -1.44 -3.75 1.11; Ga 19: 0.44 -3.69 -1.33; Ga 37: 1.76 1.04 -3.29", "about_this_form": ["The film doesn't go back once this defect is undone, so its changes include a lasting rearrangement."], "atoms": [{"line": "O 1s of atom 126", "is": "the most changed O within 4 Å", "neighbours_(and_how_many_O_each_metal_has)": "Ga at 1.90 Å (5 O), Ga at 1.91 Å (4 O), Ga at 1.92 Å (3 O)", "from_the_defect_Å": 2.62, "in_the_perfect_film": "Ga at 1.78 Å (4 O), Ga at 1.79 Å (4 O)", "moved_from_there_Å": 0.38, "initial-state_shift_in_r²SCAN_eV": 0.25, "of_which_the_change_from_the_perfect_film_eV": 1.28, "shift_with_the_hole_eV": {"r²SCAN": 0.22, "LAK": 0.24, "HSE06": 0.22}}, {"line": "Ga 2p of atom 14", "is": "the nearest metal to an H on metal", "neighbours": "O at 1.86, 1.89 and 1.92 Å; H at 1.56 Å; nearest metal In at 3.12 Å", "from_the_defect_Å": 1.56, "in_the_perfect_film": "O at 1.84, 1.91, 1.95, 1.98 and 2.10 Å; nearest metal In at 3.05 Å", "moved_from_there_Å": 1.43, "initial-state_shift_in_r²SCAN_eV": 0.16, "of_which_the_change_from_the_perfect_film_eV": -0.05, "shift_with_the_hole_eV": {"r²SCAN": 0.02, "LAK": 0.03, "HSE06": 0.0}}], "other_atoms_within_4_Å": {"columns": "the atom (and its neighbours), its distance from the defect in Å, its initial-state shift in r²SCAN, and the change in that from the perfect film, in eV", "rows": ["In 2 (5 O and 1 H, was 5 O) 2.26 -0.11 0.01", "O 132 (InGa2) 2.58 -0.68 -0.59", "O 79 (InGa2, was Ga3) 2.73 0.27 -0.13", "O 102 (InGa2) 2.78 0.10 -0.13", "O 152 (InGa2) 2.90 -0.14 0.06", "O 96 (InGa2) 2.99 -0.11 0.06", "O 156 (InGa2) 3.03 0.17 0.03", "Ga 20 (5 O, was 4 O) 3.03 0.20 0.54", "O 167 (InGa2, was Ga3) 3.14 -0.48 -0.69", "O 118 (Ga3) 3.29 0.25 -0.05", "Ga 49 (4 O) 3.39 0.12 -0.02", "O 80 (Ga3) 3.40 -0.16 -0.08", "Ga 52 (4 O) 3.66 -0.16 0.04", "Ga 32 (5 O, was 4 O) 3.67 -0.52 -0.34", "O 128 (InGa2, was In2Ga2) 3.75 -0.64 -0.51", "Ga 12 (4 O, was 5 O) 3.80 -0.25 -0.27", "Ga 19 (4 O) 3.84 0.15 0.05", "Ga 37 (4 O) 3.88 -0.29 0.20"]}, "initial-state_shifts_in_r²SCAN_of_the_cell's_107_O": {"mean_change_from_the_perfect_film_of_the_11_within_4_Å_eV": -0.07, "greatest_eV": {"here": 1.08, "at_the_same_sites_in_the_perfect_film": 0.89}, "number_over_+0.8_eV": {"here": 6, "at_the_same_sites_in_the_perfect_film": 1}}, "rough_addition_to_the_shifts_beside_the_defect_if_it_were_alone,_with_no_background_or_free_carriers,_as_a_point_charge_in_the_film's_calculated_static_permittivity_eV": 0.22, "mean_seconds_for_one_hole_on_16_vCPUs,_with_the_last_two_starting_from_r²SCAN's_orbitals": {"the start in PBEsol": 340, "r²SCAN": 536, "LAK": 580, "HSE06": 3278}, "run_times": ["r²SCAN ground state, with core levels and field gradients, in VASP, 2 runs (180 atoms): 674 to 748 s each on 16 vCPUs (AMD EPYC, Intel Xeon).", "single points with a core hole in r²SCAN, then LAK, then HSE06, in VASP, 2 runs (180 atoms): 4,671 to 4,799 s each on 16 vCPUs (AMD EPYC, Intel Xeon).", "LAK ground state, with core levels and field gradients, in VASP (180 atoms): 710 s on 16 vCPUs (AMD EPYC).", "HSE06 ground state, with core levels and field gradients, in VASP (180 atoms): 3,950 s on 16 vCPUs (AMD EPYC)."]}